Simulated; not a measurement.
{"material": "amorphous Al₃₄La₂₆Hf₂₅Lu₁₅ oxide", "family": "amorphous high-κ oxides", "design": {"base": "Al", "second": "Lu", "second_percent": 15, "third": "Hf", "third_percent": 25, "fourth": "La", "fourth_percent": 26, "nitrogen": 0}, "nominal_atomic_percent": {"Al": 12.95, "Hf": 9.52, "La": 9.9, "Lu": 5.71, "O": 61.9}, "method": "One cell of this glass, which learned potentials quenched from the melt and DFT then relaxed. One cell's values scatter about the glass's. Springs kept the hot anions from pairing. So fast a quench leaves more disorder than a real glass has, and the composition may really crystallise or unmix. VASP then calculated the cells in r²SCAN+rVV10 at one k-point, without spin. A cell counts as relaxed if no force is over 0.15 eV/Å. A learned potential proposes how the ions follow a strain or a field, and directions in which it slides are pinned. That can leave one cell's modulus a fifth too high. The moduli are Voigt's averages, an upper bound. Neighbours are counted within 1.32 times the cation's usual distance to its three nearest anions, and their means are over the cations. The mean bond length averages each kind of bond's median. The formation energy is from the elements' crystals and molecules, whose runs had their own cutoff and k-meshes, with no correction. The electrons' responses are plain r²SCAN's. The spectrum is of independent electrons on a finer mesh, with the empty bands raised by HSE06's shift. Tauc's line is fitted where α is 30,000 to 200,000 per cm, and no gap is given where it ends well below the cells' lowest transitions. The index is at 633 nm, from ε∞ in a finite field, with that spectrum's dispersion.", "check_against_measurements": {"summary": "Against measurements on dense films and bulk glasses of oxides and oxynitrides, this method's mean error, and its root-mean-square error in a change, were: density 1% low and 5% (45 cases); Young's modulus 18% low and 21% (29 cases); index 1% high and 3% (34 cases); dielectric constant κ 3% low and 37% (76 cases); Tauc gap 13% low and 23% (31 cases, and 1 with no value). Over amorphous materials of all sorts, they were 1% high and 2% for 50 bond lengths, and 1% high and 13% for 53 coordination numbers. No formation energy or thermal conductivity was compared.", "properties": {"density": {"bar": "met", "least_change_taken_as_resolved": "12%"}, "Young's modulus": {"bar": "missed, with an error in a change of 21% (23% among films), against a bar of 11% and 64% for predicting no change", "least_change_taken_as_resolved": "26%"}, "refractive index": {"bar": "missed, with an error in a change of 4.1% among films, against a bar of 3.5% and 19% for predicting no change", "least_change_taken_as_resolved": "7%"}, "dielectric constant κ": {"bar": "missed, with an error in a change of 37% (45% among films), against a bar of 15% and 90% for predicting no change", "least_change_taken_as_resolved": "57%"}, "Tauc gap": {"bar": "missed, with an error in a change of 23%, against a bar of 9% and 39% for predicting no change", "least_change_taken_as_resolved": "26%"}, "mean bond length": {"bar": "missed, with an error in a change of 2.7% among films, against a bar of 2% and 22% for predicting no change", "least_change_taken_as_resolved": "4%"}, "mean coordination number": {"bar": "missed, with an error in a change of 13% (15% among films), against a bar of 10% and 69% for predicting no change", "least_change_taken_as_resolved": "17%"}}}, "atoms_in_the_cell": {"Al": 13, "Hf": 9, "La": 9, "Lu": 6, "O": 60}, "density_g_per_cm3": 6.874, "youngs_modulus_gpa": 132.956, "mean_coordination": 5.946, "mean_bond_length_angstrom": 2.171, "formation_energy_ev_per_atom": -3.583, "static_dielectric_constant": 16.493, "refractive_index": 1.956, "tauc_gap_ev": 5.53, "bulk_modulus_gpa": 121.02, "shear_modulus_gpa": 50.481, "electronic_dielectric_constant": 3.73, "hse06_gap_between_levels_at_gamma_ev": 5.15, "failures": [], "structure_from_the_learned_potential": {"cubic_cell_side_angstrom": 10.83, "positions_angstrom": {"Al": [[6.206, 4.924, 9.292], [0.961, 7.662, 9.785], [8.224, 2.987, 4.942], [6.412, 2.548, 3.174], [9.543, 8.169, 1.277], [9.838, 10.167, 9.839], [5.529, 3.718, 6.152], [8.644, 3.854, 7.735], [0.076, 9.441, 7.258], [10.807, 0.675, 1.658], [3.12, 8.943, 4.212], [1.835, 7.216, 6.56], [0.332, 10.452, 4.524]], "Hf": [[2.69, 1.243, 6.227], [0.454, 7.098, 3.913], [2.119, 4.739, 0.353], [4.44, 2.541, 0.686], [2.535, 1.549, 3.072], [0.707, 3.946, 5.879], [8.379, 10.787, 3.067], [5.268, 7.477, 6.518], [5.014, 1.924, 8.569]], "La": [[3.683, 4.967, 3.782], [10.109, 3.691, 2.622], [7.941, 1.727, 10.622], [9.057, 6.858, 6.519], [0.944, 1.899, 9.379], [5.428, 10.145, 1.738], [7.157, 7.985, 9.682], [7.296, 10.358, 6.348], [3.766, 9.403, 8.979]], "Lu": [[7.228, 7.787, 3.631], [1.582, 9.13, 1.571], [4.336, 6.992, 0.847], [3.632, 5.386, 8.028], [7.085, 5.182, 1.649], [9.659, 4.952, 10.268]], "O": [[9.954, 3.024, 4.973], [0.787, 5.113, 4.123], [3.496, 5.736, 10.087], [7.955, 5.134, 8.783], [5.395, 3.338, 4.426], [1.058, 8.132, 8.095], [5.685, 6.432, 8.325], [9.416, 2.913, 8.99], [4.438, 2.232, 6.551], [5.251, 8.692, 10.705], [0.108, 10.63, 8.573], [7.965, 8.917, 1.903], [0.233, 7.818, 5.872], [7.45, 3.618, 6.404], [1.821, 5.427, 6.815], [6.88, 1.168, 1.981], [1.037, 10.52, 6.148], [0.382, 3.66, 0.41], [5.733, 6.617, 2.656], [3.233, 0.669, 8.133], [6.101, 5.925, 10.789], [5.959, 3.182, 10.134], [3.545, 8.817, 2.436], [1.288, 9.144, 3.767], [9.995, 4.723, 7.002], [10.436, 8.618, 10.505], [0.211, 7.398, 1.966], [1.336, 2.492, 7.127], [9.361, 1.578, 2.161], [2.771, 3.288, 1.9], [6.684, 1.159, 8.057], [8.11, 10.149, 10.008], [3.39, 7.491, 7.434], [7.478, 1.474, 4.483], [2.467, 7.221, 4.786], [9.418, 10.275, 4.723], [1.753, 0.5, 1.311], [8.734, 6.655, 0.614], [0.596, 1.022, 3.46], [2.32, 2.815, 4.736], [8.526, 3.866, 0.798], [5.817, 9.06, 7.786], [3.047, 3.127, 10.073], [6.768, 9.843, 3.915], [4.576, 8.721, 5.161], [2.76, 5.924, 1.842], [10.207, 9.876, 2.009], [10.268, 0.786, 10.779], [7.119, 7.693, 5.75], [2.396, 8.307, 10.603], [4.831, 0.837, 10.416], [5.29, 3.95, 7.997], [3.095, 0.142, 4.505], [9.222, 6.883, 4.08], [4.332, 1.242, 2.267], [5.598, 3.648, 1.91], [4.8, 5.436, 5.937], [0.755, 5.96, 10.077], [9.141, 9.022, 7.416], [7.829, 3.839, 3.428]]}}, "structure_relaxed_by_dft": {"cubic_cell_side_angstrom": 10.802, "positions_angstrom": {"Al": [[6.146, 4.922, 9.279], [0.936, 7.549, 9.765], [8.224, 3.028, 4.945], [6.435, 2.575, 3.171], [9.424, 8.166, 1.255], [9.81, 9.981, 9.562], [5.529, 3.737, 6.134], [8.602, 3.898, 7.696], [0.27, 9.424, 7.267], [10.716, 0.629, 1.491], [3.14, 8.865, 4.119], [1.809, 7.202, 6.502], [0.345, 10.447, 4.506]], "Hf": [[2.738, 1.28, 6.186], [0.363, 7.107, 3.91], [2.111, 4.653, 0.373], [4.473, 2.508, 0.695], [2.504, 1.508, 3.029], [0.699, 3.934, 5.856], [8.368, 10.748, 3.073], [5.242, 7.523, 6.552], [5.036, 1.94, 8.546]], "La": [[3.732, 5.001, 3.758], [10.125, 3.593, 2.609], [7.937, 1.654, 10.552], [9.148, 6.969, 6.629], [1.032, 1.81, 9.357], [5.443, 10.1, 1.749], [7.109, 7.935, 9.686], [7.3, 10.473, 6.368], [3.714, 9.482, 9.035]], "Lu": [[6.998, 7.823, 3.82], [1.498, 9.072, 1.512], [4.259, 6.98, 0.847], [3.578, 5.405, 7.999], [7.092, 5.229, 1.662], [9.614, 4.88, 10.224]], "O": [[9.946, 2.946, 5.009], [0.713, 5.109, 4.118], [3.48, 5.652, 10.07], [7.9, 5.173, 8.747], [5.4, 3.368, 4.405], [0.914, 7.842, 8.043], [5.605, 6.459, 8.322], [9.389, 2.942, 8.925], [4.546, 2.182, 6.498], [5.219, 8.677, 10.685], [0.619, 10.361, 8.741], [7.872, 8.834, 2.041], [0.257, 8.013, 5.832], [7.412, 3.647, 6.385], [1.809, 5.43, 6.739], [6.841, 1.188, 1.988], [1.053, 10.598, 6.136], [0.387, 3.54, 0.421], [5.643, 6.565, 2.676], [3.26, 0.747, 8.112], [6.038, 5.901, 10.771], [5.952, 3.185, 10.091], [3.502, 8.778, 2.336], [1.274, 9.141, 3.706], [9.938, 4.781, 6.94], [10.39, 8.514, 10.466], [0.089, 7.356, 1.981], [1.418, 2.549, 7.137], [9.307, 1.532, 2.043], [2.778, 3.241, 1.913], [6.777, 1.23, 8.089], [8.086, 10.009, 10.08], [3.336, 7.593, 7.36], [7.49, 1.518, 4.478], [2.407, 7.219, 4.75], [9.404, 10.271, 4.733], [1.693, 0.48, 1.2], [8.627, 6.665, 0.557], [0.565, 1.011, 3.372], [2.305, 2.767, 4.704], [8.503, 3.851, 0.821], [5.654, 9.196, 7.707], [3.065, 3.056, 10.067], [6.727, 9.93, 3.992], [4.724, 8.402, 4.837], [2.675, 5.89, 1.844], [10.107, 9.835, 1.954], [10.166, 0.688, 10.571], [7.179, 7.819, 5.988], [2.38, 8.192, 10.553], [4.878, 0.81, 10.366], [5.226, 3.966, 7.974], [3.122, 0.068, 4.496], [9.138, 6.931, 4.24], [4.279, 1.173, 2.218], [5.597, 3.647, 1.91], [4.811, 5.46, 5.93], [0.749, 5.853, 10.089], [9.302, 9.297, 7.739], [7.85, 3.867, 3.429]]}}, "run_times": ["melt and quench on the learned potential PET-MAD-S 1.6 (with VASP's single points, to correct its pressure), 6 runs (97 to 102 atoms): 5,426 to 6,473 s each on 4 vCPUs (AMD EPYC).", "r²SCAN+rVV10 relaxation in VASP, 6 runs (97 to 102 atoms): 920 to 6,415 s each on 16 vCPUs (AMD EPYC, Intel Xeon).", "r²SCAN response to a field in VASP, 4 runs (97 to 102 atoms): 1,838 to 2,781 s each on 16 vCPUs (AMD EPYC, Intel Xeon).", "r²SCAN+rVV10 force constants in VASP, 4 runs (97 to 102 atoms): 1,444 to 3,724 s each on 16 vCPUs (AMD EPYC).", "r²SCAN+rVV10 elastic constants in VASP, 6 runs (97 to 102 atoms): 2,029 to 3,920 s each on 16 vCPUs (AMD EPYC, Intel Xeon).", "HSE06 levels in VASP, 4 runs (97 to 102 atoms): 193 to 536 s each on 16 vCPUs (AMD EPYC).", "r²SCAN optical spectrum in VASP, 4 runs (97 to 102 atoms): 761 to 1,606 s each on 16 vCPUs (AMD EPYC)."]}